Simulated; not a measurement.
{"series": "Ions by the loss of CH2SiMe3 from Si(CH2SiMe3)X3, in the gas", "what_changes": "the ligand X", "about": "These values are gathered from the members' own records, and the series may have further members that aren't given here. A pair of members is compared in the methods that have both. The methods disagree on it if two put it in opposite orders, each by more than any stated margin, and it's otherwise too close to tell if one is within that margin. Signs are counted likewise. A percentage is null where the mean size is within the margin. Agreement between methods doesn't show that they're right.", "quantities": [{"quantity": "the threshold at 0 K of dissociative attachment, with the electron on what is lost, in eV", "methods_and_checks": ["A threshold is the least energy that an electron has to bring for the parts at rest, with no barrier or resonance calculated, and a negative one means that the step gives out energy. Single points in PySCF, in a triple-zeta basis with diffuse functions (quadruple zeta for CCSD(T)), on ωB97X-D3(BJ) structures, with a shared spin–orbit shift and, unless the value is vertical, zero-point energy. A member may never have been made. Each ion has the lowest form that any start reached. Other isomers weren't searched for, and may lie lower. Thresholds of attachment aren't checked against measurements."], "members": [{"member": "e⁻ + SiH3(CH2SiMe3) → SiH3 + CH2SiMe3⁻ (X = H)", "ωB97M-V": 2.94, "PBE0-D3(BJ)": 2.91, "r²SCAN-D4": 2.75, "B2GP-PLYP-D3(BJ)": 2.92, "CCSD(T)": 2.83}, {"member": "e⁻ + Si(CH2SiMe3)F3 → SiF3 + CH2SiMe3⁻ (X = F)", "ωB97M-V": 3.63, "PBE0-D3(BJ)": 3.56, "r²SCAN-D4": 3.43, "B2GP-PLYP-D3(BJ)": 3.57, "CCSD(T)": 3.52}, {"member": "e⁻ + Si(CH2SiMe3)Cl3 → SiCl3 + CH2SiMe3⁻ (X = Cl)", "ωB97M-V": 3.28, "PBE0-D3(BJ)": 3.21, "r²SCAN-D4": 3.03, "B2GP-PLYP-D3(BJ)": 3.25, "CCSD(T)": 3.19}, {"member": "e⁻ + Si(CH2SiMe3)(OMe)3 → Si(OMe)3 + CH2SiMe3⁻ (X = OMe, methoxo)", "ωB97M-V": 3.45, "PBE0-D3(BJ)": 3.34, "r²SCAN-D4": 3.18, "B2GP-PLYP-D3(BJ)": 3.38}], "agreement": {"margin": 0.05, "all methods": {"on_each_member's_sign": {"agree": 4, "disagree": 0}, "on_each_pair's_order": {"agree": 6, "disagree": 0}}, "PBE0-D3(BJ) against ωB97M-V": {"on_each_member's_sign": {"agree": 4, "disagree": 0}, "on_each_pair's_order": {"agree": 6, "disagree": 0}, "mean_difference": -0.07, "mean_absolute_difference_as_percent_of_the_mean_size": 2.1, "mean_absolute_difference_in_changes_between_members_as_percent_of_their_mean_size": 10.7}, "r²SCAN-D4 against ωB97M-V": {"on_each_member's_sign": {"agree": 4, "disagree": 0}, "on_each_pair's_order": {"agree": 6, "disagree": 0}, "mean_difference": -0.227, "mean_absolute_difference_as_percent_of_the_mean_size": 6.8, "mean_absolute_difference_in_changes_between_members_as_percent_of_their_mean_size": 12.9}, "B2GP-PLYP-D3(BJ) against ωB97M-V": {"on_each_member's_sign": {"agree": 4, "disagree": 0}, "on_each_pair's_order": {"agree": 6, "disagree": 0}, "mean_difference": -0.045, "mean_absolute_difference_as_percent_of_the_mean_size": 1.4, "mean_absolute_difference_in_changes_between_members_as_percent_of_their_mean_size": 8.0}, "CCSD(T) against ωB97M-V": {"on_each_member's_sign": {"agree": 3, "disagree": 0}, "on_each_pair's_order": {"agree": 3, "disagree": 0}, "mean_difference": -0.103, "mean_absolute_difference_as_percent_of_the_mean_size": 3.1, "mean_absolute_difference_in_changes_between_members_as_percent_of_their_mean_size": 2.9}}}, {"quantity": "the threshold at 0 K of dissociative ionisation, in eV", "methods_and_checks": ["A threshold is the least energy that an electron has to bring for the parts at rest, with no barrier or resonance calculated, and a negative one means that the step gives out energy. Single points in PySCF, in a triple-zeta basis with diffuse functions (quadruple zeta for CCSD(T)), on ωB97X-D3(BJ) structures, with a shared spin–orbit shift and, unless the value is vertical, zero-point energy. A member may never have been made. Each ion has the lowest form that any start reached. Other isomers weren't searched for, and may lie lower. The check that follows covers only the members that are marked as within it. On 16 measured thresholds of dissociative ionisation (of halomethanes, three hydrides and three carbonyls), ωB97M-V is off by a mean of 0.25 eV (2.1%), which passes the limit of 3% that was set beforehand, as do its trends."], "members": [{"member": "e⁻ + SiH3(CH2SiMe3) → SiH3⁺ + CH2SiMe3 + 2 e⁻ (X = H)", "ωB97M-V": 11.78, "PBE0-D3(BJ)": 11.85, "r²SCAN-D4": 11.78, "B2GP-PLYP-D3(BJ)": 11.72, "CCSD(T)": 11.84}, {"member": "e⁻ + Si(CH2SiMe3)F3 → SiF3⁺ + CH2SiMe3 + 2 e⁻ (X = F)", "ωB97M-V": 13.5, "PBE0-D3(BJ)": 13.52, "r²SCAN-D4": 13.36, "B2GP-PLYP-D3(BJ)": 13.46, "CCSD(T)": 13.5}, {"member": "e⁻ + Si(CH2SiMe3)Cl3 → SiCl3⁺ + CH2SiMe3 + 2 e⁻ (X = Cl)", "ωB97M-V": 11.9, "PBE0-D3(BJ)": 11.88, "r²SCAN-D4": 11.69, "B2GP-PLYP-D3(BJ)": 11.87, "CCSD(T)": 11.93}, {"member": "e⁻ + Si(CH2SiMe3)(OMe)3 → Si(OMe)3⁺ + CH2SiMe3 + 2 e⁻ (X = OMe, methoxo)", "ωB97M-V": 10.27, "PBE0-D3(BJ)": 10.23, "r²SCAN-D4": 10.08, "B2GP-PLYP-D3(BJ)": 10.14}], "agreement": {"margin": 0.05, "all methods": {"on_each_member's_sign": {"agree": 4, "disagree": 0}, "on_each_pair's_order": {"agree": 5, "disagree": 1}}, "PBE0-D3(BJ) against ωB97M-V": {"on_each_member's_sign": {"agree": 4, "disagree": 0}, "on_each_pair's_order": {"agree": 5, "disagree": 0, "too_close_to_tell": 1}, "mean_difference": 0.0075, "mean_absolute_difference_as_percent_of_the_mean_size": 0.3, "mean_absolute_difference_in_changes_between_members_as_percent_of_their_mean_size": 3.8}, "r²SCAN-D4 against ωB97M-V": {"on_each_member's_sign": {"agree": 4, "disagree": 0}, "on_each_pair's_order": {"agree": 5, "disagree": 1}, "mean_difference": -0.135, "mean_absolute_difference_as_percent_of_the_mean_size": 1.1, "mean_absolute_difference_in_changes_between_members_as_percent_of_their_mean_size": 6.9}, "B2GP-PLYP-D3(BJ) against ωB97M-V": {"on_each_member's_sign": {"agree": 4, "disagree": 0}, "on_each_pair's_order": {"agree": 6, "disagree": 0}, "mean_difference": -0.065, "mean_absolute_difference_as_percent_of_the_mean_size": 0.5, "mean_absolute_difference_in_changes_between_members_as_percent_of_their_mean_size": 3.3}, "CCSD(T) against ωB97M-V": {"on_each_member's_sign": {"agree": 3, "disagree": 0}, "on_each_pair's_order": {"agree": 3, "disagree": 0}, "mean_difference": 0.03, "mean_absolute_difference_as_percent_of_the_mean_size": 0.2, "mean_absolute_difference_in_changes_between_members_as_percent_of_their_mean_size": 3.5}}}, {"quantity": "the threshold at 0 K of dissociative attachment, with the electron on what remains, in eV", "methods_and_checks": ["A threshold is the least energy that an electron has to bring for the parts at rest, with no barrier or resonance calculated, and a negative one means that the step gives out energy. Single points in PySCF, in a triple-zeta basis with diffuse functions (quadruple zeta for CCSD(T)), on ωB97X-D3(BJ) structures, with a shared spin–orbit shift and, unless the value is vertical, zero-point energy. A member may never have been made. Each ion has the lowest form that any start reached. Other isomers weren't searched for, and may lie lower. Thresholds of attachment aren't checked against measurements."], "members": [{"member": "e⁻ + SiH3(CH2SiMe3) → SiH3⁻ + CH2SiMe3 (X = H)", "ωB97M-V": 2.36, "PBE0-D3(BJ)": 2.31, "r²SCAN-D4": 2.17, "B2GP-PLYP-D3(BJ)": 2.46, "CCSD(T)": 2.37}, {"member": "e⁻ + Si(CH2SiMe3)F3 → SiF3⁻ + CH2SiMe3 (X = F)", "ωB97M-V": 1.96, "PBE0-D3(BJ)": 1.99, "r²SCAN-D4": 1.95, "B2GP-PLYP-D3(BJ)": 2.05, "CCSD(T)": 2.04}, {"member": "e⁻ + Si(CH2SiMe3)Cl3 → SiCl3⁻ + CH2SiMe3 (X = Cl)", "ωB97M-V": 1.12, "PBE0-D3(BJ)": 1.14, "r²SCAN-D4": 1.02, "B2GP-PLYP-D3(BJ)": 1.19, "CCSD(T)": 1.18}, {"member": "e⁻ + Si(CH2SiMe3)(OMe)3 → Si(OMe)3⁻ + CH2SiMe3 (X = OMe, methoxo)", "ωB97M-V": 2.78, "PBE0-D3(BJ)": 2.76, "r²SCAN-D4": 2.64, "B2GP-PLYP-D3(BJ)": 2.87}], "agreement": {"margin": 0.05, "all methods": {"on_each_member's_sign": {"agree": 4, "disagree": 0}, "on_each_pair's_order": {"agree": 6, "disagree": 0}}, "PBE0-D3(BJ) against ωB97M-V": {"on_each_member's_sign": {"agree": 4, "disagree": 0}, "on_each_pair's_order": {"agree": 6, "disagree": 0}, "mean_difference": -0.005, "mean_absolute_difference_as_percent_of_the_mean_size": 1.5, "mean_absolute_difference_in_changes_between_members_as_percent_of_their_mean_size": 5.2}, "r²SCAN-D4 against ωB97M-V": {"on_each_member's_sign": {"agree": 4, "disagree": 0}, "on_each_pair's_order": {"agree": 6, "disagree": 0}, "mean_difference": -0.11, "mean_absolute_difference_as_percent_of_the_mean_size": 5.4, "mean_absolute_difference_in_changes_between_members_as_percent_of_their_mean_size": 10.8}, "B2GP-PLYP-D3(BJ) against ωB97M-V": {"on_each_member's_sign": {"agree": 4, "disagree": 0}, "on_each_pair's_order": {"agree": 6, "disagree": 0}, "mean_difference": 0.0875, "mean_absolute_difference_as_percent_of_the_mean_size": 4.3, "mean_absolute_difference_in_changes_between_members_as_percent_of_their_mean_size": 1.7}, "CCSD(T) against ωB97M-V": {"on_each_member's_sign": {"agree": 3, "disagree": 0}, "on_each_pair's_order": {"agree": 3, "disagree": 0}, "mean_difference": 0.05, "mean_absolute_difference_as_percent_of_the_mean_size": 2.8, "mean_absolute_difference_in_changes_between_members_as_percent_of_their_mean_size": 5.6}}}]}